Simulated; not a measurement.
{"title": "On fluorinated monoclinic ZrO₂(-111), with 18.0 F per nm², one Zr atom takes 2 CO", "sort": "ligand addition", "process": "A model of a step in thermal atomic layer etching. Materials and reagents are varied systematically, so this pair needn't be a known or workable etch.", "surface": "fluorinated monoclinic ZrO₂(-111), with 18.0 F per nm². The reacting atom is one of the top Zr atoms, chosen for its bonds to F. As prepared it has 5 F and 3 O as neighbours, of which 1 F is terminal. But the starting surface here is a rebuilt form that a search found, 0.85 eV below the prepared one in r²SCAN+rVV10, in which the Zr atom has already come out onto the surface, 6.4 Å from its site, and has 6 F as neighbours. An O and an F have also traded sites 8 Å from that atom, which gives 0.2 eV of that gain.", "notation": "Each energy is that of its equation's right side less the left, so it's negative where energy is released. What isn't in square brackets is a gas.", "series": [{"series": "On fluorides and fluorinated surfaces, a metal atom takes 2 CO", "what_changes": "the surface", "here": "fluorinated monoclinic ZrO₂(-111), with 18.0 F per nm²"}, {"series": "On fluorinated monoclinic ZrO₂(-111), with 18.0 F per nm², one Zr atom takes 2 of a neutral base", "what_changes": "the ligand", "here": "CO"}, {"series": "On fluorinated monoclinic ZrO₂(-111), with 18.0 F per nm², one Zr atom takes one CO after another", "what_changes": "their number", "here": 2}], "method": {"slab": "The slab was cut from the bulk crystal, with 3 trilayers, of which the lowest is held. Some of the top layer's O were each exchanged for two F, at places that were sought with the learned potential PET-MAD and ranked in r²SCAN+rVV10. That layer is an oxyfluoride, with about a quarter of the F below the surface. Its back has the same ending, which is held too. For this record DFT relaxed all but the 48 held atoms of the slab's 132 (Zr₃₆O₄₈F₄₈), in a periodic cell of 11.97 by 12.18 Å at 114° (1.33 nm²) that is 30 Å high.", "dft": "Plane-wave PAW DFT in our DFT code, with a cutoff of 570 eV (around which the plane waves fade out), the Γ point alone, Gaussian smearing of 0.02 eV and a dipole correction. Each gas is one molecule in a box, at the same cutoff. Structures were converged on r²SCAN+rVV10's own forces, to 0.03 eV/Å unless a doubt says otherwise, by our optimiser, in which a learned potential only chooses the next point. Each energy is then a single point with a search for lower electronic states, magnetic ones included. The values in HSE06-D3(BJ), rev-vdW-DF2, RPBE and ωB97M-V are such single points on r²SCAN+rVV10's structures, and not those methods' own minima or saddles. RPBE has no dispersion term, so can put a state that dispersion binds, as it does a large adsorbed molecule, far too high.", "search": "Each changed surface was searched with the potential PET-MAD-S 1.6, learned from r²SCAN without spin, with D3(BJ) added, in 480 to 768 relaxations from random starts, short hot dynamics, ligands placed anew and hops of anions. Only forms in which every ligand is whole and bonded to the reacting atom, and no other metal atom has moved by over 1.6 Å, were counted. Those counts include a deeper search, from new starts and with more moves of anions, for the starting surface, the surface with 1 CO on its Zr atom and the surface without its Zr atom and 4 F. The prepared surface stays the start unless DFT puts another form over 0.1 eV lower. A further search began from a form of the state before that DFT had relaxed. The vacancy was also searched without the limit on moves, which found nothing over 0.1 eV below the given form. More starts were then made from these states' forms and their relatives' (with other ligands, or more or fewer, on this slab or a like one), and most were first relaxed and ranked with a second learned potential. Such a start led DFT to the given form of [the starting surface] and [the surface without its Zr atom and 4 F]. This record's counts and times leave out that ranking, and the starts that weren't kept. Molecules' shapes and spins were searched with the learned potential OrbMol-v2. DFT relaxed the lowest one or few of each, and its own lowest is given. A lower form may exist."}, "known_errors": ["This sort of step hasn't been checked against measurements on surfaces.", "A search with twice the effort and another seed led DFT to a form of one of the changed surfaces over 0.1 eV lower in 11 of 46 repeated cases (by up to 1.33 eV). Those repeats were made without any deeper search. On halides, slabs with 1.5 to 2.1 times the atoms changed 12 cases' energies by 0.076 eV on average (2.1% of their mean size), and by at most 0.22. VASP, on the same structures and where it found the same total moments, changed 26 cases' energies by 0.035 eV on average (1.3% of their mean size), and by at most 0.18. A finer k-mesh changed 24 cases' energies by 0.007 eV on average (0.2% of their mean size), and by at most 0.08.", "With two or more ligands on the atom, one search alone can miss a far lower form. ", "Molecules and crystals passed our check of the changes between like cases, against measured or tabulated enthalpies, which include the vibrations that these energies lack. r²SCAN+rVV10's mean errors, with their shares of the enthalpies' mean size, were 0.17 eV (5%) for 19 sublimations of halides, 0.10 eV (9%) for 13 gaseous dimers and adducts, 0.31 eV (33%) for 9 gas reactions that each exchange two to four F for Cl (half of it from InF₃ alone) and 0.33 eV (35%) for 4 reactions that form gaseous acetylacetonates. In the first two groups its values mostly lie above the enthalpies. On r²SCAN+rVV10's structures the four shares were 4, 8, 50 and 52% in HSE06-D3(BJ); 11, 10, 39 and 46% in rev-vdW-DF2; 43, 42, 41 and 53% in RPBE; 4, 5, 35 and 24% in ωB97M-V.", "Energies are electronic ones, extrapolated to no smearing, with no zero-point, thermal or entropy terms and no spin–orbit coupling. They hold for this slab and coverage, and the slab's size wasn't varied for this case.", "These are differences between minima. No barrier was calculated, nor any decomposition of the ligands, and each gas is the one written molecule, though some would condense or form larger ones."], "values": [{"quantity": "energy for the atom to leave as its plain halide", "definition": "[the starting surface] → [the surface without its Zr atom and 4 F] + ZrF₄", "eV": {"r²SCAN+rVV10": 2.66, "HSE06-D3(BJ)": 2.46, "rev-vdW-DF2": 2.09, "RPBE": 0.89, "ωB97M-V": 2.71}, "agreement": "The 4 methods with dispersion agree on the sign, and span 0.62 eV, or 23% of r²SCAN+rVV10's value. RPBE, without dispersion, has the same sign as r²SCAN+rVV10."}, {"quantity": "energy of the whole removal from this site", "definition": "[the starting surface] + 2 CO → [the surface without its Zr atom and 4 F] + ZrF₄(CO)₂", "eV": {"r²SCAN+rVV10": 2.04, "HSE06-D3(BJ)": 1.94, "rev-vdW-DF2": 1.61, "RPBE": 0.75, "ωB97M-V": 2.16}, "agreement": "The 4 methods with dispersion agree on the sign, and span 0.55 eV, or 27% of r²SCAN+rVV10's value. RPBE, without dispersion, has the same sign as r²SCAN+rVV10."}], "notes": ["In 144 relaxations, from the site as it was prepared, the potential found no minimum for the Zr atom with 2 CO on it, or for a state on the way to it. Most often a ligand was no longer bonded to the reacting atom. So the values that need it aren't given.", "In the search for the surface with 1 CO on its Zr atom, the learned potential met a form 0.12 eV below its own lowest, in which a ligand was no longer bonded to the reacting atom, and which DFT didn't calculate. That form was passed over, so the state may be metastable.", "With 1 CO, 1 of the surface's own O has changed site. That state's energy includes this, on which the methods can differ much."], "states": {"about": "All of these are r²SCAN+rVV10's, unless a key names another method. An atom's number is its place in the cell, and a bonded neighbour is any atom within about 1.3 times the sum of the covalent radii. A slab's gap and edges are those of the whole thin slab at its k-points, surface states and underside included, so they aren't the material's own. Where a molecule has no bound empty level, its LUMO is a state of its box. The dipole is the whole cell's, and is positive where its positive end is on top. Numbers differ from state to state. Positions are those of the reacting atom, its ligands and their bonded neighbours, or of the atoms around a vacancy, with the vacuum along +z.", "each": [{"state": "the starting surface", "formula": "Zr₃₆O₄₈F₄₈", "other_starts_relaxed_by_dft_lie_higher_by_eV": [0.19, 0.33, 0.33, 0.37, 0.37, 0.43, 0.43, 0.85], "bonded_neighbours_Å": {"Zr112": "F128 1.89, F131 1.89, F95 1.90, F124 2.22, F130 2.22, F127 2.24"}, "bonds_that_tie_it_to_the_surface_Å": {"Zr112": [2.22, 2.22, 2.24]}, "bader_charges_e": {"Zr112": 2.82}, "gap_eV": {"r²SCAN+rVV10": 4.6, "HSE06-D3(BJ)": 5.74}, "band_edges_from_the_vacuum_eV": {"r²SCAN+rVV10": {"highest_filled": -9.79, "lowest_empty": -5.18}, "HSE06-D3(BJ)": {"highest_filled": -10.65, "lowest_empty": -4.91}}, "dipole_e_Å": -0.2, "positions_Å": "F95 0.27 -3.77 18.82; Zr112 -0.48 -2.16 18.16; F124 -1.20 -0.70 16.65; F127 0.88 -2.41 16.40; F128 -1.99 -1.82 19.26; F130 -1.85 -3.40 16.92; F131 0.73 -0.84 18.77"}, {"state": "the surface with 1 CO on its Zr atom", "formula": "Zr₃₆CO₄₉F₄₈", "other_starts_relaxed_by_dft_lie_higher_by_eV": [0.19, 0.25, 0.29, 0.39, 0.95, 0.95, 1.02, 1.09], "bonded_neighbours_Å": {"Zr112": "F100 1.89, F115 1.89, F130 2.02, F122 2.10, F121 2.12, C133 2.55"}, "bonds_that_tie_it_to_the_surface_Å": {"Zr112": [2.02, 2.1, 2.12]}, "ligands'_bonds_to_metal_atoms_Å": ["CO: C133–Zr112 2.55"], "rise_from_its_starting_place_Å": -0.19, "bader_charges_e": {"Zr112": 2.82, "C133": 1.18, "sum over the ligands": 0.07}, "gap_eV": {"r²SCAN+rVV10": 4.57, "HSE06-D3(BJ)": 5.71}, "dipole_e_Å": 0.61}, {"state": "CO", "formula": "CO", "bader_charges_e": {"C1": 1.21}}, {"state": "the surface without its Zr atom and 4 F", "formula": "Zr₃₅O₄₈F₄₄", "other_starts_relaxed_by_dft_lie_higher_by_eV": [0.06, 0.09, 0.1, 0.12, 0.15, 1.17, 1.21, 1.3, 1.33, 1.37], "bonded_neighbours_Å": {"F123": "Zr105 1.89", "F126": "Zr111 1.89", "F121": "Zr102 1.89", "Zr105": "F123 1.89, F99 2.23, O92 2.12, O109 2.15, O89 2.19, O86 2.23, O79 2.25", "F124": "Zr106 1.90", "Zr112": "F127 1.88, F117 2.12, F100 2.24, F114 2.41, O85 2.06, O109 2.15, O89 2.16", "Zr106": "F124 1.90, F119 2.19, O88 2.11, O108 2.13, O85 2.16, O91 2.25, O80 2.30"}, "gap_eV": {"r²SCAN+rVV10": 4.55, "HSE06-D3(BJ)": 5.69}, "dipole_e_Å": 0.01, "positions_Å": "Zr105 8.45 9.46 14.56; Zr106 14.61 13.20 14.60; Zr112 11.37 10.92 15.24; F121 5.50 10.90 16.69; F123 8.24 9.57 16.44; F124 14.81 12.93 16.47; F126 4.81 7.33 17.01"}, {"state": "ZrF₄(CO)₂", "formula": "ZrC₂O₂F₄", "bonded_neighbours_Å": {"Zr1": "F4 1.91, F2 1.91, F5 1.92, F3 1.92, C8 2.72, C6 2.72"}, "bader_charges_e": {"Zr1": 2.75, "F2": -0.7, "F3": -0.71, "F4": -0.7, "F5": -0.71, "C6": 1.2, "C8": 1.2}, "homo_lumo_gap_eV": {"r²SCAN+rVV10": 6.58, "HSE06-D3(BJ)": 8.1}, "positions_Å": "Zr1 7.55 9.55 7.51; F2 6.56 8.16 6.66; F3 6.70 9.93 9.19; F4 7.16 11.00 6.32; F5 9.42 9.13 7.31; C6 8.89 11.68 8.54; O7 9.42 12.59 8.93; C8 7.97 7.35 9.05; O9 8.11 6.42 9.65"}, {"state": "ZrF₄", "formula": "ZrF₄", "bonded_neighbours_Å": {"Zr1": "F5 1.90, F3 1.90, F2 1.90, F4 1.90"}, "bader_charges_e": {"Zr1": 2.75, "F5": -0.69}}]}, "run_times": ["r²SCAN+rVV10 relaxation in our DFT code, with the learned potential PET-MAD choosing the steps, 39 runs (127 to 134 atoms): 41 to 286 s each on 16 vCPUs (AMD EPYC, AMD EPYC 9755, Intel Xeon).", "r²SCAN+rVV10 single point in our DFT code, with a search for lower electronic states, 39 runs (127 to 134 atoms): 79 to 370 s each on 16 vCPUs (AMD EPYC, AMD EPYC 9755, Intel Xeon).", "search for low forms with the learned potential PET-MAD and D3(BJ), 10 runs (127 to 134 atoms): 877 to 5,855 s each on 16 vCPUs (AMD EPYC, Intel Xeon).", "search for low forms with the learned potential PET-MAD and D3(BJ), 2 runs (132 atoms): 2,909 to 4,368 s each on 32 vCPUs (AMD EPYC, Intel Xeon).", "rev-vdW-DF2 single point in our DFT code, with a search for lower electronic states, 4 runs (127 to 134 atoms): 92 to 159 s each on 16 vCPUs (AMD EPYC 9755, Intel Xeon).", "RPBE single point in our DFT code, with a search for lower electronic states, 4 runs (127 to 134 atoms): 67 to 87 s each on 16 vCPUs (AMD EPYC, AMD EPYC 9755).", "HSE06-D3(BJ) single point in our DFT code, with a search for lower electronic states, 3 runs (127 to 132 atoms): 18 to 19 s each on one H100.", "ωB97M-V single point in our DFT code, with a search for lower electronic states, 3 runs (127 to 132 atoms): 46 to 52 s each on one H100.", "HSE06-D3(BJ) single point in our DFT code, with a search for lower electronic states (134 atoms): 760 s on 16 vCPUs (Intel Xeon).", "ωB97M-V single point in our DFT code, with a search for lower electronic states (134 atoms): 1,758 s on 16 vCPUs (AMD EPYC).", "search for a molecule's low forms with the learned potential OrbMol-v2, 3 runs (3 to 9 atoms): 7 to 18 s each on 8 vCPUs (AMD EPYC, Intel Xeon).", "r²SCAN+rVV10 relaxation of a molecule in our DFT code, with the learned potential OrbMol-v2 choosing the steps, 3 runs (2 to 9 atoms): 11 to 41 s each on 16 vCPUs (AMD EPYC).", "r²SCAN+rVV10 single point of a molecule in our DFT code, with a search for lower electronic states, 3 runs (2 to 9 atoms): 36 to 65 s each on 8 vCPUs (AMD EPYC).", "rev-vdW-DF2 single point of a molecule in our DFT code, with a search for lower electronic states, 3 runs (2 to 9 atoms): 18 to 64 s each on 8 vCPUs (AMD EPYC, Intel Xeon).", "RPBE single point of a molecule in our DFT code, with a search for lower electronic states, 3 runs (2 to 9 atoms): 11 to 32 s each on 8 vCPUs (AMD EPYC).", "HSE06-D3(BJ) single point of a molecule in our DFT code, with a search for lower electronic states (2 atoms): 18 s on 8 vCPUs (AMD EPYC).", "ωB97M-V single point of a molecule in our DFT code, with a search for lower electronic states (2 atoms): 92 s on 8 vCPUs (AMD EPYC).", "HSE06-D3(BJ) single point of a molecule in our DFT code, with a search for lower electronic states, 2 runs (5 to 9 atoms): 12 to 15 s each on one H200.", "ωB97M-V single point of a molecule in our DFT code, with a search for lower electronic states, 2 runs (5 to 9 atoms): 14 s each on one H200."]}